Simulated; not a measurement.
{"title": "The residual resistivity of Ru (hcp) with Mg on sites of Ru, 3.1 for each 100 of all its sites", "composition, at.%": {"Ru": 96.9, "Mg": 3.1}, "the perfect crystal": "Ru (hcp), P6_3/mmc (194)", "series": ["The residual resistivity of Ru (hcp) with Mg on sites of Ru", "The residual resistivity of Ru (hcp) with defects, about 3 for each 100 of all the crystal's sites", "The residual resistivity of metals with Mg on sites of the host, about 3 for each 100 of all the crystal's sites"], "method": "The Kubo–Greenwood formula, summed by our own script on the levels and velocities of plane-wave PAW DFT in VASP 6.6.1, in r²SCAN, PBEsol and LDA, all on structures that PBEsol relaxed at 400 eV on 2×2×2 k-points. Each method has one self-consistent run on each cell, on 8 other inequivalent k-points, at 400 eV, with a Gaussian smearing of 0.1 eV and the PBE PAW datasets Mg and Ru. The runs have no spin, and no moments were tried. A periodic cell conducts perfectly by itself, so each one's conductivity, as a mean over directions, was summed with an added scattering rate η of 0.1 to 0.5 eV (a Lorentzian's half width), and fitted to 1/(ρ + aη) + cη. The result is the cells' mean ρ, and the extrapolation is our own. The atoms are at rest, so it leaves out phonons, as well as grain boundaries, surfaces, spin–orbit coupling and localisation beyond the cell.", "structures found by": "Three supercells of different shapes each had 192 Ru sites. In each, 6 random Ru atoms were replaced by Mg. Each cell was shaken and relaxed on the learned potential PET-MAD, and PBEsol then relaxed its atoms and its cell. The disorder is frozen in, and wasn't annealed. We didn't calculate whether the crystal would hold so much, or would hold it in this form, so a real film may instead have other defects, clusters or a second phase.", "our tests": "We compared about 680 of our results with about 3 defects for each 100 sites, in PBEsol, with the dilute limit by another method and program, which they needn't match exactly. In hosts with ample carriers, about 530 defects with no spin gave a median of 0.99 times that limit, with four fifths between 0.78 and 1.22 times, and all between 0.3 and 2.5. Another 70 weak scatterers, whose limit is under 5 µΩ·cm, gave 0.8 to 2.3 times, and 34 that were run with spin 0.2 to 1.9. In semimetals and other hosts with few carriers, 46 gave 0.1 to 3.3 times. That leaves out the cases that we call unresolved and ten whose guests lay in another place, and no larger amount was compared. The functionals share these errors, so their spread is no bound on them.", "lab check": "This method narrowly passed its lab check on crystals. r²SCAN (or PBEsol, for three with moments) was off by a factor of 1.32 on average, where our limit for passing is 1.35, against the measured residual resistivities of 21 crystals with 2 to 26% of vacancies or solutes. It gave 0.6 to 1.3 times the measured value, but 3.5 times for one nitride whose perfect crystal is unstable. It put in the right order all ten pairs that differ only in amount, and whose measured values differ by over 20%. None had interstitials or exchanged atoms, and none was of NiAl, TiN, Ru, Mo, Rh or Ir.", "results": {"r²SCAN": {"the residual resistivity, in µΩ·cm": 19.2, "the same from each cell alone, µΩ·cm": [18.0, 20.1, 19.6], "the same from η of 0.2 to 0.6 eV, µΩ·cm": 20.3, "the same for the perfect crystal, which should give zero, µΩ·cm": 0.3, "states at the Fermi level, per eV and atom": 0.78, "the perfect crystal's states there": 0.83}, "PBEsol": {"the residual resistivity, in µΩ·cm": 18.9, "the same from each cell alone, µΩ·cm": [17.0, 20.1, 19.7], "the same from η of 0.2 to 0.6 eV, µΩ·cm": 20.1, "the same for the perfect crystal, which should give zero, µΩ·cm": 0.3, "states at the Fermi level, per eV and atom": 0.82, "the perfect crystal's states there": 0.85}, "LDA": {"the residual resistivity, in µΩ·cm": 19.0, "the same from each cell alone, µΩ·cm": [17.6, 19.9, 19.4], "the same from η of 0.2 to 0.6 eV, µΩ·cm": 20.1, "the same for the perfect crystal, which should give zero, µΩ·cm": 0.3, "states at the Fermi level, per eV and atom": 0.82, "the perfect crystal's states there": 0.86}}, "the methods' range, as % of their mean": 2, "the resistivity over the number of defects for each 100 of all the sites, µΩ·cm": {"r²SCAN": 6.1, "PBEsol": 6.0, "LDA": 6.1}, "each element's rough share of the states at the Fermi level within the atoms' spheres, in r²SCAN, %": {"Ru": 100, "Mg": 0}, "the relaxed cells, in PBEsol": {"density, g/cm³": 12.3, "the perfect crystal's density, g/cm³": 12.7, "swelling over the perfect crystal with as many sites, % by volume (unsure by 0.5 points or more)": 0.5, "the largest principal strain of any cell against the perfect crystal, at equal volumes, % (unsure by up to 2 points)": 0.2, "rms move of the atoms from their sites, Å": 0.03, "shortest and typical distance from an atom of the first element to the nearest of the second, Å": {"Mg–Mg": [2.67, 3.7], "Mg–Ru": [2.65, 2.67], "Ru–Ru": [2.54, 2.6]}}, "the first cell": {"vectors, Å": [[5.379, -9.316, -8.507], [10.752, 0.0, 8.505], [-5.377, -9.315, 8.507]], "atoms, Å": [["Mg", 0.0, -7.77, 1.07], ["Mg", 6.72, -8.51, -1.04], ["Mg", 6.72, -10.12, -3.19], ["Mg", 5.4, -1.56, 3.19], ["Mg", 8.04, -3.09, 5.3], ["Mg", 1.35, -3.88, -1.06], ["Ru", 1.35, -14.75, 1.07], ["Ru", 2.7, -15.52, 3.17], ["Ru", 0.0, -12.42, 1.06], ["Ru", 1.35, -13.19, 3.19], ["Ru", 0.0, -12.42, 5.29], ["Ru", 1.34, -13.2, 7.43], ["Ru", -1.34, -10.1, 5.31], ["Ru", -0.01, -10.87, 7.45], ["Ru", -2.7, -7.76, 5.32], ["Ru", -1.35, -8.54, 7.44], ["Ru", 2.69, -17.07, 1.05], ["Ru", 4.02, -17.82, 3.18], ["Ru", 4.02, -14.75, 5.31], ["Ru", 5.37, -15.53, 7.43], ["Ru", 2.68, -12.41, 1.06], ["Ru", 4.03, -13.2, 3.19], ["Ru", 2.69, -12.42, 5.33], ["Ru", 4.03, -13.21, 7.44], ["Ru", 1.36, -10.13, 1.07], ["Ru", 2.69, -10.87, 3.19], ["Ru", 1.34, -10.1, 5.32], ["Ru", 2.7, -10.87, 7.43], ["Ru", 1.36, -10.07, 9.51], ["Ru", 2.74, -10.85, 11.63], ["Ru", 1.36, -8.55, 3.24], ["Ru", -0.01, -7.77, 5.31], ["Ru", 1.35, -8.53, 7.43], ["Ru", 0.0, -7.77, 9.56], ["Ru", 1.36, -8.5, 11.69], ["Ru", -1.35, -5.42, 5.33], ["Ru", 0.0, -6.21, 7.46], ["Ru", 4.03, -14.75, 1.06], ["Ru", 5.38, -15.52, 3.19], ["Ru", 2.69, -12.42, -3.2], ["Ru", 4.04, -13.19, -1.05], ["Ru", 6.72, -14.74, 5.32], ["Ru", 8.07, -15.52, 7.44], ["Ru", 5.38, -12.44, 1.09], ["Ru", 6.72, -13.2, 3.18], ["Ru", 5.37, -12.42, 5.31], ["Ru", 6.72, -13.2, 7.45], ["Ru", 5.38, -12.42, 9.55], ["Ru", 6.73, -13.2, 11.7], ["Ru", 4.0, -10.09, -3.18], ["Ru", 5.35, -10.92, -1.0], ["Ru", 4.04, -10.08, 1.06], ["Ru", 5.37, -10.88, 3.21], ["Ru", 4.04, -10.1, 5.3], ["Ru", 5.38, -10.87, 7.45], ["Ru", 4.04, -10.09, 9.55], ["Ru", 5.36, -10.86, 11.69], ["Ru", 2.69, -7.76, -3.21], ["Ru", 3.99, -8.54, -1.08], ["Ru", 2.72, -7.77, 1.07], ["Ru", 4.03, -8.55, 3.21], ["Ru", 2.69, -7.77, 5.33], ["Ru", 4.04, -8.54, 7.45], ["Ru", 2.69, -7.76, 9.57], ["Ru", 4.03, -8.53, 11.69], ["Ru", 8.07, -17.08, 5.32], ["Ru", 9.42, -17.86, 7.45], ["Ru", 1.36, -5.42, 1.1], ["Ru", 2.69, -6.21, 3.19], ["Ru", 1.34, -5.44, 5.33], ["Ru", 2.69, -6.22, 7.44], ["Ru", 6.73, -14.75, 1.06], ["Ru", 8.06, -15.53, 3.19], ["Ru", -0.02, -3.11, 1.12], ["Ru", 1.34, -3.87, 3.19], ["Ru", 5.36, -12.46, -3.19], ["Ru", 6.72, -13.19, -1.08], ["Ru", 9.4, -14.75, 9.57], ["Ru", 0.0, -15.51, 3.17], ["Ru", 8.07, -12.42, 5.32], ["Ru", 9.41, -13.2, 7.43], ["Ru", 8.07, -12.41, 9.56], ["Ru", -1.34, -13.2, 3.18], ["Ru", 6.72, -10.11, 1.12], ["Ru", 8.07, -10.88, 3.21], ["Ru", 6.71, -10.1, 5.32], ["Ru", 8.07, -10.87, 7.44], ["Ru", 6.72, -10.09, 9.58], ["Ru", 8.07, -10.86, 11.68], ["Ru", 6.72, -10.1, 13.83], ["Ru", -2.68, -10.83, 7.43], ["Ru", 5.35, -7.72, -3.25], ["Ru", 5.35, -7.76, 1.13], ["Ru", 6.72, -8.54, 3.17], ["Ru", 5.38, -7.76, 5.32], ["Ru", 6.72, -8.54, 7.42], ["Ru", 5.39, -7.77, 9.57], ["Ru", 6.72, -8.54, 11.69], ["Ru", 5.37, -7.77, 13.81], ["Ru", -4.03, -8.54, 7.45], ["Ru", 4.03, -5.44, -3.2], ["Ru", 5.36, -6.17, -1.07], ["Ru", 4.02, -5.43, 1.06], ["Ru", 5.37, -6.21, 3.2], ["Ru", 4.03, -5.43, 5.32], ["Ru", 5.37, -6.22, 7.45], ["Ru", 4.03, -5.44, 9.57], ["Ru", 5.38, -6.21, 11.7], ["Ru", 9.41, -14.74, 5.32], ["Ru", 10.75, -15.52, 7.44], ["Ru", -2.69, -12.41, 5.27], ["Ru", 4.07, -3.9, -1.09], ["Ru", 2.71, -3.11, 1.12], ["Ru", 4.03, -3.92, 3.2], ["Ru", 2.72, -3.16, 5.31], ["Ru", 4.02, -3.89, 7.47], ["Ru", 8.07, -12.44, 1.08], ["Ru", 9.41, -13.2, 3.19], ["Ru", 1.34, -0.78, 1.07], ["Ru", 2.68, -1.55, 3.15], ["Ru", 8.09, -10.91, -0.99], ["Ru", -0.01, -17.07, 1.05], ["Ru", 6.73, -8.53, -5.37], ["Ru", 10.75, -12.42, 5.32], ["Ru", 1.34, -13.2, -1.06], ["Ru", 9.41, -10.09, 1.06], ["Ru", 10.75, -10.87, 3.19], ["Ru", 9.41, -10.1, 5.3], ["Ru", 10.75, -10.86, 7.44], ["Ru", 9.39, -10.12, 9.56], ["Ru", 0.0, -10.86, 3.19], ["Ru", 8.08, -7.71, -3.24], ["Ru", 9.43, -8.54, -1.06], ["Ru", 8.09, -7.75, 1.13], ["Ru", 9.42, -8.55, 3.2], ["Ru", 8.06, -7.77, 5.3], ["Ru", 9.4, -8.54, 7.39], ["Ru", 8.03, -7.76, 9.57], ["Ru", -1.36, -8.54, 3.24], ["Ru", 1.35, -14.76, 5.31], ["Ru", 8.09, -6.17, -1.06], ["Ru", 6.73, -5.46, 1.04], ["Ru", 8.06, -6.19, 3.21], ["Ru", 6.71, -5.47, 5.32], ["Ru", 8.07, -6.21, 7.45], ["Ru", 6.72, -5.44, 9.58], ["Ru", 8.07, -6.21, 11.68], ["Ru", 12.1, -14.75, 5.32], ["Ru", 2.69, -15.52, -1.08], ["Ru", 5.37, -3.11, 1.01], ["Ru", 6.73, -3.94, 3.12], ["Ru", 5.32, -3.12, 5.38], ["Ru", 6.73, -3.9, 7.5], ["Ru", 10.74, -12.42, 1.08], ["Ru", 12.09, -13.2, 3.2], ["Ru", -1.35, -10.09, 9.52], ["Ru", 9.43, -10.08, -3.15], ["Ru", 10.76, -10.87, -1.07], ["Ru", 12.11, -10.11, 5.31], ["Ru", 2.69, -10.87, -1.06], ["Ru", 10.75, -7.77, 1.07], ["Ru", 12.1, -8.54, 3.19], ["Ru", 10.75, -7.76, 5.33], ["Ru", 1.37, -8.55, -1.12], ["Ru", 9.41, -5.44, 1.06], ["Ru", 10.75, -6.22, 3.17], ["Ru", 9.42, -5.47, 5.31], ["Ru", 10.73, -6.23, 7.41], ["Ru", 9.39, -5.4, 9.57], ["Ru", 0.0, -6.2, 3.25], ["Ru", 2.68, -12.42, 9.58], ["Ru", 9.41, -3.89, 3.13], ["Ru", 9.38, -3.89, 7.47], ["Ru", 8.07, -3.11, 9.56], ["Ru", -1.36, -3.88, 3.2], ["Ru", 6.7, -0.72, 5.38], ["Ru", 8.07, -1.53, 7.5], ["Ru", 12.09, -10.09, 1.07], ["Ru", 13.44, -10.87, 3.19], ["Ru", 5.38, -17.09, 5.3], ["Ru", 12.09, -8.52, -1.05], ["Ru", 13.44, -7.76, 1.06], ["Ru", 4.04, -8.55, -5.32], ["Ru", 6.72, -14.75, 9.56], ["Ru", 13.45, -6.21, 3.18], ["Ru", 12.09, -5.45, 5.25], ["Ru", 2.71, -6.25, -1.06], ["Ru", 10.77, -3.09, 5.28], ["Ru", 4.05, -10.05, 13.81], ["Ru", 10.73, -1.51, 7.43], ["Ru", 14.78, -10.08, 1.06], ["Ru", 5.37, -10.86, -5.37]]}, "run_times": ["relaxations with the learned potential PET-MAD, and not DFT, 4 runs (192 atoms): 35 to 38 s each on 4 vCPUs (AMD EPYC).", "PBEsol relaxation, in VASP, 4 runs (192 atoms): 1,174 to 2,694 s each on 32 vCPUs (AMD EPYC).", "r²SCAN single point with optical matrix elements, in VASP, 6 runs (192 atoms): 1,785 to 5,617 s each on 32 vCPUs (AMD EPYC, Intel Xeon).", "PBEsol single point with optical matrix elements, in VASP, 6 runs (192 atoms): 1,512 to 3,049 s each on 32 vCPUs (AMD EPYC).", "LDA single point with optical matrix elements, in VASP, 6 runs (192 atoms): 1,938 to 3,692 s each on 32 vCPUs (AMD EPYC, Intel Xeon)."]}